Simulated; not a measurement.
{"material": "amorphous HfSiO₄ on monolayer MoS₂", "family": "amorphous insulators on monolayer channels", "design": {"channel": "MoS2", "host": "Hf", "guest": "Si", "share": 0.5, "nitrogen": 0}, "what": "one periodic stack of amorphous HfSiO₄ and monolayer MoS₂, with two interfaces", "formula": "Hf20Mo12H8O84S24Si20", "method": "A stack is periodic, with one perfect trigonal prismatic sheet of 12 formula units between the two faces of a film of the insulator. The film was melted and quenched alone by the learned potential PET-MAD, with every mass set to 25 u, and four hydrogens on each face, which extra anions balance (two H₂O in an oxide). Restraints kept it within 21 Å, the anions apart, and each hydrogen on an anion near its face. That potential, with D3's dispersion, laid the sheet on the film and set the stack's height. Then r²SCAN+rVV10 relaxed its atoms for up to about eight steps at Γ, and r²SCAN at one other k-point lined up the sheet and the film's middle by the potentials at their atoms. The insulator's edges are medians over 6 cells of the glass alone, which PET-MAD quenched and r²SCAN relaxed. They are from PBE0 with 1/ε∞ of exact exchange, in one snapshot of PET-MAD's zero-point and 300 K vibrations. The sheet is cut from the 2H crystal, as r²SCAN+rVV10 relaxes that. Its edges are the free sheet's in HSE06, each moved as spin–orbit coupling moves r²SCAN's. The code is our DFT code, but for the crystal, the spin–orbit shifts and the glass's ε∞, which are VASP's.", "check_against_measurements": {"summary": "This method failed its check, against 20 barriers for holes by photoemission on MoS₂ and WS₂ of one or more layers. A change of insulator was 1.31 eV off (root mean square), where 0.5 was allowed and predicting no change gives 1.28. The values were 1.0 eV off, and the worst, one each of TiO₂ and ZnO, 2.5 eV. Three changes of channel on silica were 0.95 eV off, against 0.57. Six conduction edges by internal photoemission were from 0.4 eV too low to 1.4 eV too high. These figures are from before hydrogen was tethered to the anions in the melt. The channel's gap, which the barrier for electrons subtracts, is unchecked, as are the density, the permittivity and the bonds.", "properties": {}}, "caveats": ["The barriers rest on the dipoles of the film's faces, which the potential and the assumed amount of hydrogen set, and the standard errors leave that out. The potential feels no long-range field, and nothing keeps a film unpolarised. So a stack's barriers are for the film's middle, between faces whose own can differ by 2 eV. An insulator that is grown on a sheet may meet it quite differently, and its screening of the sheet's gap isn't included.", "A stack has a gap if r²SCAN gives it over 0.3 eV at its one k-point. The others are averaged in, and the mean is unsound if they are the majority.", "By our own rule, a cell is partly crystallised if its cations' strongest Bragg peak is over half a perfect crystal's. Glassy ones have 0.15 to 0.4 of it, and some lie between.", "The hybrid's gaps of these glasses can miss those of real films by about 2 eV either way. Silica's is 9.9 eV against a measured 8.9 (Afanas'ev and Stesmans, 2000).", "The quick quench leaves defects in some films, such as molecules of water, or silicon with under four anions."], "against_photoemission": "This very pair wasn't compared. In the check's SiO₂ on monolayer MoS₂, the insulator's conduction edge over the channel's valence edge is 1.41 eV above one group's measured value. In the check's SiO₂ on multilayer MoS₂, the insulator's conduction edge over the channel's valence edge is 0.97 eV above one group's measured value. In the check's Hf₀.₆₄Al₀.₃₆O₁.₈₂ on multilayer MoS₂, the barrier for holes is 0.34 eV below one group's measured value. In the check's HfO₂ on multilayer MoS₂, the barrier for holes is 0.19 eV above the median of 2 series of measurements (whose values span 0.2 eV). This design may miss by another amount.", "this_stack": {"electron_barrier_ev": 2.389, "hole_barrier_ev": 3.083, "r2scan_gap_at_one_k_point_ev": 2.12}, "mean_of_all_stacks": {"electron_barrier_ev": 2.387, "hole_barrier_ev": 3.086, "percent_with_a_gap": 100.0}, "partly_crystallised": false, "strongest_bragg_peak_of_the_cations": 0.186, "closest_pair_across_without_hydrogen": {"atoms": "S–O", "angstrom": 2.89}, "hydrogens_on_no_anion": 0, "oxygens_with_two_or_more_hydrogens": 1, "silicons_with_under_four_anions": 0, "quench_ps": 13.8, "structure_from_learned_potential": {"lattice_angstrom": [[11.0, 0.0, 0.0], [-5.5, 9.526, 0.0], [0.0, 0.0, 25.94]], "sites_fractional": [["Mo", 0.1637, 0.6725, 0.0587], ["S", 0.8314, 0.3392, 0.9992], ["S", 0.8324, 0.3416, 0.1188], ["Mo", 0.3313, 0.0064, 0.0593], ["S", 0.997, 0.6739, 0.9992], ["S", 0.9974, 0.6721, 0.119], ["Mo", 0.1653, 0.1733, 0.0597], ["S", 0.832, 0.8406, 0.9997], ["S", 0.8306, 0.8381, 0.1199], ["Mo", 0.3307, 0.5069, 0.0582], ["S", 0.9974, 0.1707, 0.0008], ["S", 0.9988, 0.174, 0.12], ["Mo", 0.4974, 0.8399, 0.0591], ["S", 0.1633, 0.5055, 0.9986], ["S", 0.1653, 0.5072, 0.1187], ["Mo", 0.4982, 0.3405, 0.0589], ["S", 0.1642, 0.0061, 0.9998], ["S", 0.1643, 0.0055, 0.119], ["Mo", 0.6649, 0.6728, 0.0591], ["S", 0.3307, 0.3393, 0.9988], ["S", 0.3328, 0.3434, 0.1185], ["Mo", 0.8315, 0.0054, 0.0604], ["S", 0.4988, 0.6742, 0.9988], ["S", 0.4968, 0.6729, 0.1181], ["Mo", 0.6648, 0.1736, 0.0595], ["S", 0.3311, 0.8404, 0.9992], ["S", 0.3304, 0.8393, 0.1188], ["Mo", 0.8311, 0.5066, 0.0588], ["S", 0.4982, 0.173, 0.9993], ["S", 0.4978, 0.1742, 0.1191], ["Mo", 0.9971, 0.8389, 0.0596], ["S", 0.6647, 0.5065, 0.9988], ["S", 0.6651, 0.5064, 0.1189], ["Mo", 0.9984, 0.3397, 0.0592], ["S", 0.666, 0.0073, 0.0003], ["S", 0.6636, 0.0063, 0.1197], ["O", 0.151, 0.7017, 0.7889], ["O", 0.83, 0.3257, 0.5098], ["O", 0.8993, 0.0583, 0.7067], ["O", 0.1669, 0.0047, 0.5252], ["O", 0.9931, 0.8185, 0.8095], ["O", 0.8606, 0.8739, 0.5464], ["Si", 0.6501, 0.2405, 0.2853], ["Si", 0.9891, 0.9872, 0.6917], ["Hf", 0.0985, 0.1218, 0.3747], ["Si", 0.0652, 0.2996, 0.8393], ["Si", 0.1666, 0.6862, 0.5038], ["O", 0.2131, 0.866, 0.6303], ["O", 0.4705, 0.4996, 0.8153], ["Hf", 0.9804, 0.8685, 0.4884], ["O", 0.3482, 0.5866, 0.3611], ["O", 0.7071, 0.6255, 0.8703], ["Si", 0.2435, 0.3766, 0.5823], ["O", 0.7159, 0.2198, 0.2328], ["O", 0.3475, 0.1664, 0.6689], ["O", 0.0975, 0.363, 0.5661], ["O", 0.7085, 0.4894, 0.6823], ["Si", 0.9761, 0.7862, 0.3229], ["O", 0.6792, 0.5296, 0.3703], ["Hf", 0.6993, 0.6608, 0.6997], ["Si", 0.451, 0.8085, 0.8424], ["Si", 0.6106, 0.6458, 0.8276], ["O", 0.9, 0.6795, 0.5885], ["Si", 0.7891, 0.1934, 0.3842], ["Hf", 0.8426, 0.4307, 0.7174], ["O", 0.6527, 0.128, 0.42], ["O", 0.8472, 0.0837, 0.3729], ["O", 0.0549, 0.0219, 0.6352], ["O", 0.5792, 0.5992, 0.2303], ["Si", 0.3325, 0.527, 0.6869], ["O", 0.5087, 0.9434, 0.882], ["O", 0.9574, 0.917, 0.3451], ["Hf", 0.3135, 0.1935, 0.4929], ["O", 0.6612, 0.6288, 0.5417], ["O", 0.0642, 0.7478, 0.4896], ["Hf", 0.901, 0.3049, 0.5819], ["O", 0.7086, 0.0641, 0.7631], ["O", 0.4345, 0.1151, 0.4737], ["O", 0.6103, 0.3664, 0.2812], ["O", 0.9154, 0.3019, 0.7245], ["O", 0.2726, 0.4515, 0.7428], ["O", 0.3346, 0.9254, 0.3963], ["O", 0.0796, 0.5281, 0.4783], ["O", 0.2931, 0.1895, 0.2218], ["Hf", 0.4778, 0.9516, 0.4486], ["O", 0.5, 0.6034, 0.6927], ["O", 0.2162, 0.3095, 0.8312], ["O", 0.7512, 0.2463, 0.3307], ["O", 0.7333, 0.7662, 0.6325], ["O", 0.5879, 0.0354, 0.5218], ["O", 0.0092, 0.2596, 0.8974], ["Hf", 0.5604, 0.2903, 0.6441], ["O", 0.9209, 0.8223, 0.706], ["O", 0.5651, 0.7564, 0.847], ["Hf", 0.229, 0.0496, 0.6018], ["O", 0.4103, 0.4268, 0.3095], ["O", 0.9179, 0.3297, 0.4126], ["O", 0.023, 0.6158, 0.8777], ["Hf", 0.5996, 0.2193, 0.5247], ["O", 0.2278, 0.4995, 0.2697], ["O", 0.2369, 0.2186, 0.4311], ["O", 0.3262, 0.7832, 0.4866], ["Hf", 0.8764, 0.6341, 0.8395], ["O", 0.8255, 0.494, 0.7859], ["O", 0.4458, 0.8589, 0.7852], ["Si", 0.2767, 0.4531, 0.3218], ["O", 0.4158, 0.8145, 0.3088], ["O", 0.4392, 0.1476, 0.58], ["Si", 0.2964, 0.1324, 0.7286], ["O", 0.7932, 0.0035, 0.8962], ["Si", 0.9199, 0.4254, 0.4599], ["O", 0.9609, 0.1743, 0.8008], ["Hf", 0.3226, 0.9289, 0.3244], ["O", 0.8197, 0.1052, 0.588], ["O", 0.9429, 0.4497, 0.6372], ["O", 0.959, 0.6846, 0.3724], ["O", 0.0086, 0.6467, 0.7027], ["O", 0.8485, 0.697, 0.2836], ["O", 0.81, 0.7323, 0.4383], ["O", 0.2676, 0.4025, 0.6439], ["O", 0.4927, 0.9483, 0.6672], ["O", 0.2527, 0.1034, 0.3358], ["O", 0.3676, 0.275, 0.7604], ["O", 0.5204, 0.8004, 0.5791], ["Hf", 0.5254, 0.021, 0.7365], ["O", 0.2481, 0.2356, 0.5661], ["Si", 0.5199, 0.4822, 0.5526], ["Si", 0.3309, 0.3879, 0.787], ["O", 0.7122, 0.9158, 0.4715], ["O", 0.6989, 0.2892, 0.5945], ["Si", 0.8712, 0.1517, 0.7489], ["O", 0.3782, 0.4949, 0.5485], ["O", 0.5427, 0.8427, 0.3992], ["O", 0.1759, 0.6686, 0.5677], ["O", 0.0852, 0.4511, 0.8246], ["O", 0.8277, 0.4986, 0.4461], ["O", 0.1503, 0.304, 0.3406], ["O", 0.5302, 0.4334, 0.6095], ["O", 0.6242, 0.7411, 0.3356], ["O", 0.9817, 0.002, 0.4381], ["Si", 0.8141, 0.604, 0.4058], ["Hf", 0.0999, 0.8216, 0.7505], ["Hf", 0.6467, 0.5808, 0.2971], ["O", 0.5138, 0.3658, 0.5109], ["O", 0.2872, 0.6411, 0.667], ["Si", 0.4775, 0.7442, 0.3484], ["Si", 0.7863, 0.7298, 0.5813], ["O", 0.1287, 0.8321, 0.2988], ["O", 0.2989, 0.685, 0.8638], ["Hf", 0.0402, 0.6566, 0.626], ["Hf", 0.6959, 0.9386, 0.5465], ["Hf", 0.7644, 0.885, 0.4027], ["O", 0.6276, 0.2357, 0.7097], ["Si", 0.1404, 0.6128, 0.8401], ["O", 0.1255, 0.0452, 0.7322], ["O", 0.7044, 0.6938, 0.7755], ["Hf", 0.3733, 0.801, 0.619], ["O", 0.3218, 0.0068, 0.7493], ["Hf", 0.3852, 0.242, 0.2862], ["O", 0.4822, 0.114, 0.2929], ["H", 0.2269, 0.1269, 0.1969], ["H", 0.2662, 0.5992, 0.2658], ["H", 0.6804, 0.232, 0.2005], ["H", 0.5155, 0.5942, 0.2042], ["H", 0.9248, 0.165, 0.9001], ["H", 0.4562, 0.9256, 0.9136], ["H", 0.6992, 0.9907, 0.8938], ["H", 0.8051, 0.9668, 0.8641]]}, "structure_after_r2scan": {"lattice_angstrom": [[11.0, 0.0, 0.0], [-5.5, 9.526, 0.0], [0.0, 0.0, 25.94]], "sites_fractional": [["Mo", 0.1125, 0.669, 0.0599], ["S", 0.7802, 0.3354, 0.0], ["S", 0.7795, 0.337, 0.1197], ["Mo", 0.28, 0.0026, 0.0605], ["S", 0.9457, 0.6705, 0.9999], ["S", 0.946, 0.6683, 0.1204], ["Mo", 0.1132, 0.1699, 0.061], ["S", 0.7797, 0.8362, 0.0009], ["S", 0.7788, 0.834, 0.1216], ["Mo", 0.2793, 0.5029, 0.0598], ["S", 0.945, 0.1673, 0.0022], ["S", 0.9468, 0.1699, 0.1217], ["Mo", 0.4461, 0.8358, 0.0606], ["S", 0.112, 0.5018, 0.9996], ["S", 0.1137, 0.5035, 0.1204], ["Mo", 0.4463, 0.336, 0.06], ["S", 0.1125, 0.0029, 0.0007], ["S", 0.1135, 0.0028, 0.1209], ["Mo", 0.613, 0.6688, 0.0606], ["S", 0.2786, 0.3353, 0.9999], ["S", 0.2809, 0.3385, 0.1202], ["Mo", 0.7793, 0.0016, 0.0618], ["S", 0.4471, 0.6699, 0.0], ["S", 0.4456, 0.6686, 0.1205], ["Mo", 0.6128, 0.1688, 0.0603], ["S", 0.2801, 0.8364, 0.9999], ["S", 0.2787, 0.8351, 0.1205], ["Mo", 0.7794, 0.5031, 0.0598], ["S", 0.4462, 0.1687, 1.0], ["S", 0.4473, 0.1698, 0.1203], ["Mo", 0.9457, 0.8356, 0.061], ["S", 0.6125, 0.5029, 0.9997], ["S", 0.613, 0.5015, 0.1202], ["Mo", 0.947, 0.336, 0.0607], ["S", 0.614, 0.0022, 0.001], ["S", 0.6117, 0.0022, 0.1212], ["O", 0.1677, 0.7023, 0.7869], ["O", 0.8506, 0.3254, 0.5095], ["O", 0.9174, 0.0618, 0.7059], ["O", 0.1814, 0.005, 0.5251], ["O", 0.0113, 0.8202, 0.8067], ["O", 0.8748, 0.8758, 0.5446], ["Si", 0.6624, 0.2398, 0.2854], ["Si", 0.0069, 0.9906, 0.6907], ["Hf", 0.1118, 0.1191, 0.3745], ["Si", 0.0822, 0.2998, 0.8387], ["Si", 0.1818, 0.6873, 0.5027], ["O", 0.2261, 0.8671, 0.6306], ["O", 0.4872, 0.5066, 0.8146], ["Hf", 0.9969, 0.8705, 0.4877], ["O", 0.3618, 0.5868, 0.3621], ["O", 0.7259, 0.632, 0.8692], ["Si", 0.2591, 0.3778, 0.5815], ["O", 0.7371, 0.2232, 0.2351], ["O", 0.365, 0.1691, 0.6678], ["O", 0.1126, 0.3645, 0.5658], ["O", 0.7255, 0.4928, 0.6809], ["Si", 0.9875, 0.7826, 0.3234], ["O", 0.6887, 0.5262, 0.372], ["Hf", 0.7164, 0.6638, 0.6981], ["Si", 0.4659, 0.8092, 0.8385], ["Si", 0.6293, 0.6517, 0.8264], ["O", 0.9148, 0.6815, 0.5863], ["Si", 0.8009, 0.1946, 0.3865], ["Hf", 0.8591, 0.4337, 0.7166], ["O", 0.6728, 0.1377, 0.4268], ["O", 0.8542, 0.0819, 0.3745], ["O", 0.072, 0.0256, 0.634], ["O", 0.5782, 0.5961, 0.2341], ["Si", 0.3492, 0.5293, 0.6859], ["O", 0.5118, 0.9461, 0.8763], ["O", 0.9712, 0.915, 0.3452], ["Hf", 0.3302, 0.1929, 0.4929], ["O", 0.6757, 0.6307, 0.54], ["O", 0.0818, 0.7506, 0.4872], ["Hf", 0.915, 0.3029, 0.5821], ["O", 0.7245, 0.0658, 0.7615], ["O", 0.4475, 0.1118, 0.4735], ["O", 0.6233, 0.366, 0.2811], ["O", 0.9306, 0.3037, 0.7237], ["O", 0.2889, 0.4553, 0.7419], ["O", 0.3557, 0.9288, 0.3948], ["O", 0.0966, 0.53, 0.4771], ["O", 0.2987, 0.1956, 0.2232], ["Hf", 0.4942, 0.951, 0.4492], ["O", 0.5168, 0.6046, 0.6914], ["O", 0.234, 0.3123, 0.8299], ["O", 0.7523, 0.2401, 0.3339], ["O", 0.7485, 0.7696, 0.6306], ["O", 0.5992, 0.0332, 0.5237], ["O", 0.0321, 0.2574, 0.8972], ["Hf", 0.5772, 0.2917, 0.6418], ["O", 0.9379, 0.8249, 0.7039], ["O", 0.5873, 0.7663, 0.8451], ["Hf", 0.2459, 0.0511, 0.6014], ["O", 0.4233, 0.4206, 0.3137], ["O", 0.9347, 0.3339, 0.4113], ["O", 0.0429, 0.6215, 0.8761], ["Hf", 0.6186, 0.2203, 0.5216], ["O", 0.2501, 0.4957, 0.2695], ["O", 0.2509, 0.2107, 0.4306], ["O", 0.3424, 0.7829, 0.486], ["Hf", 0.8947, 0.6383, 0.8385], ["O", 0.8435, 0.497, 0.7851], ["O", 0.4615, 0.855, 0.7803], ["Si", 0.2917, 0.4509, 0.3236], ["O", 0.4275, 0.8114, 0.3076], ["O", 0.4543, 0.1493, 0.578], ["Si", 0.3149, 0.1368, 0.7278], ["O", 0.7914, 0.0205, 0.9003], ["Si", 0.9364, 0.4268, 0.4596], ["O", 0.9775, 0.1761, 0.7999], ["Hf", 0.3358, 0.9273, 0.3233], ["O", 0.8334, 0.1034, 0.5884], ["O", 0.9567, 0.4514, 0.6359], ["O", 0.9686, 0.6808, 0.373], ["O", 0.0246, 0.6483, 0.7014], ["O", 0.859, 0.6938, 0.2842], ["O", 0.8229, 0.7323, 0.4389], ["O", 0.2841, 0.4042, 0.6431], ["O", 0.5071, 0.951, 0.6652], ["O", 0.265, 0.0998, 0.335], ["O", 0.3864, 0.2806, 0.759], ["O", 0.5319, 0.7969, 0.5791], ["Hf", 0.5424, 0.0234, 0.7345], ["O", 0.2638, 0.2369, 0.5655], ["Si", 0.5353, 0.483, 0.5512], ["Si", 0.3488, 0.3928, 0.7861], ["O", 0.7166, 0.9124, 0.4717], ["O", 0.7141, 0.2889, 0.592], ["Si", 0.8879, 0.1539, 0.7483], ["O", 0.3932, 0.4952, 0.5472], ["O", 0.5574, 0.8477, 0.3972], ["O", 0.1897, 0.6715, 0.5666], ["O", 0.0974, 0.4497, 0.824], ["O", 0.8401, 0.4974, 0.4477], ["O", 0.1622, 0.3034, 0.3426], ["O", 0.5469, 0.4354, 0.6082], ["O", 0.6368, 0.7385, 0.3365], ["O", 0.9917, 0.0017, 0.4379], ["Si", 0.8248, 0.6022, 0.4071], ["Hf", 0.1187, 0.8238, 0.7485], ["Hf", 0.6582, 0.5768, 0.2985], ["O", 0.5302, 0.3664, 0.5096], ["O", 0.3036, 0.643, 0.6659], ["Si", 0.4906, 0.7439, 0.3477], ["Si", 0.8009, 0.7318, 0.5795], ["O", 0.1401, 0.8264, 0.2998], ["O", 0.3168, 0.6815, 0.86], ["Hf", 0.053, 0.6576, 0.6249], ["Hf", 0.7076, 0.9368, 0.5473], ["Hf", 0.7748, 0.8837, 0.4033], ["O", 0.6446, 0.2387, 0.7077], ["Si", 0.1567, 0.6128, 0.8382], ["O", 0.144, 0.0485, 0.7309], ["O", 0.7219, 0.6954, 0.7739], ["Hf", 0.3861, 0.8016, 0.6178], ["O", 0.3419, 0.0121, 0.7487], ["Hf", 0.3971, 0.2393, 0.2863], ["O", 0.4941, 0.1117, 0.2907], ["H", 0.2189, 0.1395, 0.2015], ["H", 0.2765, 0.593, 0.2657], ["H", 0.7314, 0.2606, 0.202], ["H", 0.4957, 0.5768, 0.2151], ["H", 0.9405, 0.1698, 0.9002], ["H", 0.4556, 0.9295, 0.9067], ["H", 0.7024, 0.0176, 0.8953], ["H", 0.7841, 0.9483, 0.8775]]}, "definitions": "The barrier for holes is the channel's valence edge less the insulator's, and that for electrons is the insulator's conduction edge less the channel's. By our own rule, the glass's valence edge passes over one filled level for every 20 anions, which in oxides usually puts it 0.2 to 0.7 eV under the highest, and with nitrogen can put it further. Its conduction edge passes over up to as many empty levels that are spread over fewer than ten atoms.", "run_times": ["r²SCAN and HSE06 on the channel in our DFT code, 2 runs (3 to 12 atoms): 8 to 30 s each on 16 vCPUs (AMD EPYC, Intel Xeon).", "melt, quench and vibrations of the glass with PET-MAD, 6 runs (108 atoms): 848 to 2,033 s each on 4 vCPUs (AMD EPYC, Intel Xeon).", "r²SCAN relaxation of the glass in our DFT code, 6 runs (108 atoms): 125 to 521 s each on 16 vCPUs (AMD EPYC, Intel Xeon).", "levels of the glass in our DFT code, once with HSE06 and twice with dielectric-dependent PBE0, 6 runs (108 atoms): 339 to 556 s each on 16 vCPUs (AMD EPYC).", "melt and quench of the film with PET-MAD, 16 runs (132 atoms): 2,265 to 6,632 s each on 4 vCPUs (AMD EPYC).", "relaxation of the sheet on the film with PET-MAD and D3, 16 runs (168 atoms): 445 to 713 s each on 4 vCPUs (AMD EPYC).", "r²SCAN+rVV10 relaxation of the stack in our DFT code, 16 runs (168 atoms): 83 to 135 s each on 16 vCPUs (AMD EPYC, Intel Xeon)."]}